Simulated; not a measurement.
{"formula": "HfCl3", "space_group": "P6_3/mcm", "property": "Bader charges", "method": {"name": "r²SCAN+rVV10, with Bader's analysis of the density", "program": "our DFT code", "known_error": "In our tests on over 100 crystals, our DFT code's and VASP's mean charges of an element differed by 0.01 e in the median, and by about 0.3 e at most, in perchlorates, where our DFT code's match a calculation with all the electrons."}, "notes": ["A Bader charge is not an oxidation state: in a salt it's usually smaller, and in an alloy it also counts how the atoms share the space.", "Our own script averages the atoms' charges, and gives any maximum of the density on a bond between two like atoms of a non-metal or metalloid to those atoms.", "Electrons between the atoms, as in an electride, count as an atom's unless the density has a maximum there.", "The values leave out spin–orbit coupling."], "caution": "The crystal's structure or ground state is in some doubt; see the notes after the results.", "structure": {"cell": {"a": 6.324, "c": 5.927}, "sites": [["Hf", "2b", 0, 0, 0], ["Cl", "6g", 0.3219, 0, 0.25]], "relaxed_in": "r²SCAN+rVV10", "starting_structure": "a calculated one from the Alexandria database"}, "values": {"mean_charges_e": {"Hf": 2.01, "Cl": -0.67}, "mean_basin_volumes_Å3": {"Hf": 12.7, "Cl": 29.8}}, "ground_state": {"method": "r²SCAN+rVV10", "program": "our DFT code", "energy_above_hull_meV_per_atom": 38, "magnetic_order": "none"}, "notes_on_the_results": {"notes": ["The remaining notes are on the crystal's structure and ground state.", "The ground state's bands, in r²SCAN+rVV10, touch or overlap only slightly, and that functional can close a real gap.", "Spin–orbit coupling takes the ground state's density of states at the Fermi level from 0.10 to 0.16 per eV per atom."]}, "run_times": {"this_property": ["Our DFT code, r²SCAN+rVV10 single point with Bader charges (8 atoms, 576 k-points): 26 s on 4 vCPUs (Intel Xeon)."]}}